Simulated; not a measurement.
{"formula": "Mg2Ag3Zn", "space_group": "Cmmm", "property": "orbital make-up of the electronic states", "method": {"name": "r²SCAN, with Löwdin's projections of the states", "program": "our DFT code", "known_error": "In our tests on 61 crystals, our DFT code and VASP agreed within 0.05 eV on a centre and 1 point on a share nine times in ten, but another choice of orbitals often changes a share by 10 to 60% of itself, and typically moves a centre by 0.1 eV, or by 0.3 for an early metal's d and 0.7 for a metal's p."}, "notes": ["Our DFT code projects the states on free atoms' orbitals, made orthogonal by Löwdin's method, and our own script averages over energy, so counts and shares are approximate.", "A shell's centre is the mean energy of the middle 80% of its filled states, over all its element's atoms, and its marks are the means around their 10% and 90% points. Its count includes its share of the bonds, so a formally empty shell has one too.", "In our tests against measurement (in arXiv:1505.05245 and arXiv:2007.11150), r²SCAN put the d states of Zn and Cd 1.6 to 3.2 eV too high.", "Energies are from the Fermi level, and states are counted down to −12 eV, or −17 for Zn 3d. A shell may have gaps between its marks, so its centre is a mean and needn't be a level. Weight in a distant band can pull a mark far out, and the centre too.", "Densities of states are of both spins, and are converged to about 5%, except beside narrow peaks and in dips. Those at the Fermi level are averaged over about 0.1 eV, so beside a steep edge they take in its tail."], "caution": "Some of these results are doubtful; see the notes after them.", "structure": {"cell": {"a": 4.605, "b": 13.759, "c": 3.245}, "sites": [["Mg", "4i", 0, 0.3289, 0], ["Ag", "2c", 0.5, 0, 0.5], ["Ag", "4j", 0, 0.1546, 0.5], ["Zn", "2a", 0, 0, 0]], "relaxed_in": "r²SCAN", "starting_structure": "a calculated one from the Alexandria database"}, "values": {"filled_shells": {"Ag 4d": {"electrons_per_atom": 9.9, "centre_eV": -5.4, "lower_mark_eV": -6.3, "upper_mark_eV": -4.6}, "Zn 3d": {"electrons_per_atom": 10.0, "centre_eV": -7.71, "lower_mark_eV": -7.9, "upper_mark_eV": -6.9}}, "states_at_the_fermi_level_per_eV_per_atom": 0.23, "mean_states_per_eV_per_atom_in_ranges_from_the_fermi_level": {"−1.5 to 0 eV": 0.29, "−0.3 to 0 eV": 0.23, "0 to 0.3 eV": 0.23, "0 to 1.5 eV": 0.22}, "shares_at_the_fermi_level_percent": {"Ag 4d": 5, "the rest": 94}, "states_at_the_fermi_level_per_eV_per_atom_of_its_element": {"Ag 4d": 0.024, "Zn 3d": 0.004}}, "ground_state": {"method": "r²SCAN", "program": "our DFT code", "energy_above_hull_meV_per_atom": 11, "magnetic_order": "none"}, "notes_on_the_results": {"notes": ["Within 1.5 eV of the Fermi level the density of states, per eV and atom and averaged over about 0.1 eV, is highest (0.32) at −0.75 eV. Within 1.5 eV of the Fermi level it is lowest (0.20) at +0.90 eV.", "The rest of the states lies in shells that aren't named, such as most elements' outer s, or in no orbital, as between the atoms. At the Fermi level it is so large that the named shells are a poor description. Most metals' empty p shells aren't projected on, so their neighbours' counts and shares take in part of that weight."]}, "run_times": {"this_property": ["Our DFT code, r²SCAN single point with density of states (6 atoms, 704 k-points, 4,500-point k-mesh for the density of states): 19 s on 16 vCPUs (AMD EPYC)."]}}